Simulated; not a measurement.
{"fragment": "CH", "formula": "CH", "covered_by": "Si*, 19 in the cell, or 16.2 a nm²", "face": "CoSi(100)", "about": "Part of a network of reactions for the thermal atomic layer deposition of CoSi on itself. The slab was cut from the crystal at rev-vdW-DF2's lattice (a = 4.419 Å), and is 7.5 Å thick, with its lowest 50% of atoms held and Co and Si outermost. In rev-vdW-DF2 it had the lowest surface energy, by only 1 to 3%, of 29 endings of 6 low-index faces that aren't polar, each in its smallest cell, at chemical potentials midway between those of the film's equilibria with its two neighbouring solids. In rev-vdW-DF2's tests of this slab with Cl, CO and an adatom, a finer k-mesh than the energies' moved an energy of adsorption by up to 0.008 eV (0.5%), a wider cell (where the site was the same) by 0.005 eV (0.3%), and more held layers by 0.01 eV (0.7%), where the percentages are of those energies' mean size. The clean slab has no moment in rev-vdW-DF2, but r²SCAN+rVV10 has a magnetic state that is 20 meV an atom lower, which isn't used.", "method": "Plane-wave PAW DFT in our DFT code. rev-vdW-DF2 made the structures and vibrations, from starts that learned potentials proposed, and r²SCAN+rVV10, optB88-vdW and RPBE are single points on those structures. optB88-vdW is close kin to rev-vdW-DF2, so their agreement shows little. RPBE has no dispersion, so it binds large fragments too weakly, to the slab and to each other. A star marks what is adsorbed. Energies are electronic, with no zero-point energy unless they say so. PET-MAD ran with D3 dispersion. The slab is Co48Si48, with its lowest 48 atoms held, in a cell of 1.17 nm² by 25 Å, with a dipole correction. Its k-mesh is 2×2 shifted for structures and 3×3 for energies, which are extrapolated from a Gaussian smearing of 0.2 eV. Each energy had a search for lower electronic states. rev-vdW-DF2's also tested for a magnet, and the other methods have spin only where it found one. In a bond or a structure the slab's atoms are marked (s) and the layer's (l), and z is from the slab's highest atom under the layer alone. Atoms count as bonded within 1.22 times the sum of their covalent radii plus 0.1 Å, and hollows of different stacking aren't told apart. Wavenumbers are with the slab held still, so by the reduced mass the stretch of a bond to one of its atoms is too low, by up to about half where that atom is much the lighter. The layer is held still too, so the stretch of a heavy atom's bond to one of its light atoms can be several times too low. The layer serves as the surface. Its atoms stay near their places in the lowest arrangement found in which all touch the slab, and none of the slab's moves by over about 1.8 Å. Each energy is taken against that layer alone. Whatever the equation names is added to the whole layer. Whether such a layer would form, or last at a process's temperature, isn't tested here.", "the_layer_alone_in_rev-vdW-DF2": {"copies_by_their_bonds": {"Si to 1 Co and 1 Si": 6, "Si to 2 Co and 2 Si": 3, "Si to 1 Co": 3, "Si to 1 Si": 3, "Si to 2 Co and 3 Si": 2, "Si to 1 Co and 2 Si": 1, "Si to 2 Co and 1 Si": 1}, "contacts_of_bonding_length_between_copies": {"Si–Si": 30}}, "known_errors": ["Against 9 binding energies of H, O and small molecules on Ru, Rh and Ir, derived from measurements, the mean absolute error was 0.33 eV (29% of the mean size) in rev-vdW-DF2, 0.49 (43%) in r²SCAN+rVV10, 0.33 (29%) in optB88-vdW and 0.29 (25%) in RPBE. In rev-vdW-DF2, all of them were too strong. RPBE's error is mostly that of NH₃ and two alkanes, which it binds too weakly or not at all. In rev-vdW-DF2, 7 differences between them of over 0.2 eV (0.61 on average) were 25% off, and 100% had the right sign. So rev-vdW-DF2 missed our pass mark (0.2 eV and 25%, with differences under 50% off and 85% right in sign). Trends between faces are barely tested. No measured case had a halogen, a precursor or a large ligand, or was on Mo or a compound.", "That check is of clean faces. Among spectators only two values were checked, water's binding among O on Ru and CO's barrier to burning among O on Rh (with 0.44 of a layer, against the measured 0.5), and the mean absolute error was 0.18 eV (20% of the mean size) in rev-vdW-DF2, 0.33 (37%) in r²SCAN+rVV10, 0.18 (21%) in optB88-vdW and 0.27 (30%) in RPBE. These are too few for a pass.", "A lower arrangement may exist. A fragment that is no step's reactant has seldom had such a start.", "Of 161 random states and tops on covered faces, a search twice as long from another seed found one lower by over 0.1 eV for 29 (18%), by 1.12 eV at most, and only a higher one for 25. It found one for 1 of the 2 that had none.", "In 14 random cases with no spin in the narrower cells, VASP's r²SCAN+rVV10 gave the saddles' heights over their two ends within 0.008 eV of this program's on average (1.0% of their mean size), and 0.04 eV at worst."], "search": "The learned potential PET-MAD relaxed 32 starts, and then 16 changes to the lowest. Another learned potential relaxed the lowest again, with more starts. DFT relaxed 2 of the proposed structures.", "reaction": "CH4(g) → CH* + 1.5 H2(g)", "its_energy_eV": {"covered": {"r²SCAN+rVV10": -0.1, "optB88-vdW": -0.04, "RPBE": 0.32, "signs": "differ, but only by RPBE's"}, "clean": {"rev-vdW-DF2": 1.26, "r²SCAN+rVV10": 1.24, "optB88-vdW": 1.26, "RPBE": 1.71}}, "rise_from_the_clean_face_eV": {"rev-vdW-DF2": -1.23, "r²SCAN+rVV10": -1.34, "optB88-vdW": -1.3, "RPBE": -1.39, "range": "0.16 eV, 12% of their mean size (0.11 eV without RPBE)", "signs": "agree"}, "in_rev-vdW-DF2": {"bonded": "C to 3 Si", "bonded_on_the_clean_face": "C to 2 Co and 2 Si", "bonds_to_the_slab_Å": {"C1–Si(l)": [1.89, 1.9, 1.93]}, "own_bonds_Å": {"C1–H2": 1.1}, "bader_charge_e": -1.92, "bader_charges_e": {"C1": -1.98, "H2": 0.06}, "work_function_eV": {"the_layer_alone": 4.51, "with_it": 4.55}, "wavenumbers_cm-1": "470 540 637 812 927 2991", "structure_Å": "C1 0.00 0.00 2.47; H2 0.15 0.40 3.48; Si(l) 0.04 1.37 1.11; Si(l) -1.79 -0.28 1.92; Si(l) 1.44 -1.04 1.79"}, "doubts": ["Some of these results are doubtful; see the notes after them."], "notes_on_the_results": {"doubts": ["CH* moves an atom of the slab or the layer by 1.56 Å, so it doesn't simply lie on the face as that was cut.", "The layer itself may not last. In rev-vdW-DF2 a structure of it in which a copy rose out of contact with the slab lay 0.44 eV lower, and was set aside."]}, "run_times": ["a search for a fragment's layers with the learned potential PET-MAD (120 atoms): 4,148 s on 16 vCPUs (AMD EPYC).", "anneals by molecular dynamics, and relaxations with a learned potential, and not DFT (115 atoms): 154 s on one shared H100.", "relaxations with a learned potential, and not DFT, 2 runs (115 to 117 atoms): 2 to 11 s each on one shared H100.", "rev-vdW-DF2 relaxation of a slab in our DFT code, 7 runs (115 to 117 atoms): 155 to 277 s each on 16 vCPUs (AMD EPYC, Intel Xeon).", "rev-vdW-DF2 single point on a slab in our DFT code, with a search for lower electronic states, 4 runs (115 to 117 atoms): 46 to 982 s each on 16 vCPUs (AMD EPYC, Intel Xeon).", "a search for a fragment's poses with the learned potential PET-MAD (117 atoms): 225 s on 16 vCPUs (AMD EPYC).", "r²SCAN+rVV10 single point on a slab in our DFT code, with a search for lower electronic states, 2 runs (115 to 117 atoms): 137 to 215 s each on 16 vCPUs (AMD EPYC).", "optB88-vdW single point on a slab in our DFT code, with a search for lower electronic states, 2 runs (115 to 117 atoms): 53 to 56 s each on 16 vCPUs (AMD EPYC).", "RPBE single point on a slab in our DFT code, with a search for lower electronic states, 2 runs (115 to 117 atoms): 45 to 49 s each on 16 vCPUs (AMD EPYC, Intel Xeon).", "rev-vdW-DF2 force constants of an adsorbate by finite differences in our DFT code (117 atoms): 486 s on 16 vCPUs (Intel Xeon)."]}